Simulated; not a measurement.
{"formula": "CuBr", "space_group": "F-43m", "property": "the optical frequencies, with the atoms that move in each", "method": {"name": "lattice dynamics at Γ, starting from the crystal as relaxed in B3LYP", "program": "our DFT code", "run_in": "B3LYP", "as_run": ["Our DFT code calculated the vibrations at Γ by perturbation theory in B3LYP, for the relaxed crystal."], "in_general": "The harmonic frequencies at the zone centre of the primitive cell are calculated in the ground state's own method and magnetic order, for a metal or an insulator. They leave out the longitudinal shift, anharmonicity and the rest of the zone, so they can't show that a crystal is stable. Against 15 or more crystals' measurements, r²SCAN's and HSE06's highest frequency was typically 2 or 3% off, more if soft. Our DFT code gives the force constants, or VASP the forces on displaced atoms, from which our own scripts take them. The scripts impose the crystal's symmetry and the acoustic sum rule, and find the modes."}, "notes": ["Our DFT code calculated the vibrations at Γ by perturbation theory in B3LYP, for the relaxed crystal."], "structure": {"cell": {"a": 5.844}, "sites": [["Cu", "4a", 0, 0, 0], ["Br", "4c", 0.25, 0.25, 0.25]], "relaxed_in": "B3LYP", "starting_structure": "a measured one from the Crystallography Open Database"}, "values": {"lowest_optical_vibration_at_Γ_in_cm⁻¹": 107, "highest_vibration_at_Γ_without_the_longitudinal_shift_in_cm⁻¹": 107}, "notes_on_the_results": {"notes": ["Optical vibrations at Γ in cm⁻¹: 107 (×3). Its kinetic energy is 56% Cu and 44% Br. In a polar crystal these are the transverse frequencies.", "Each element's frequency in cm⁻¹, if one of its atoms moved in every primitive cell, all in step, with the other atoms held, as a root mean square over sites and directions: Cu 80 and Br 71. The root mean square of all the frequencies at Γ, with the three acoustic ones as zero, is 76 cm⁻¹."]}, "run_times": {"this_calculation": ["Our DFT code, B3LYP DFPT Γ-point phonons with their ground state (2 atoms, 9×9×9 k-mesh): 4.8 min on 16 vCPUs (Intel Xeon)."]}}